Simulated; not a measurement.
{"material": "amorphous As₃₉Se₄₈Te₁₃", "family": "infrared chalcogenide glasses", "design": {"base": "Se", "second": "As", "second_percent": 39, "third": "Te", "third_percent": 13, "fourth": null, "fourth_percent": 0}, "nominal_atomic_percent": {"As": 39.0, "Se": 48.0, "Te": 13.0}, "method": "One cell of this glass, which learned potentials quenched from the melt and DFT then relaxed. One cell's values scatter about the glass's. The melts were cooled under a load, which was chosen to bring six trial glasses near their measured densities. So fast a quench leaves more disorder than a real glass has, and the composition may really crystallise or unmix. VASP then calculated the cells in r²SCAN+rVV10 at one k-point, without spin. A cell counts as relaxed if no force is over 0.15 eV/Å. A learned potential proposes how the ions follow a strain or a field, and directions in which it slides are pinned. That can leave one cell's modulus a fifth too high. The moduli are Voigt's averages, an upper bound. Neighbours are counted within 0.4 Å of the sum of their covalent radii but not across four-membered rings, and their means are over the atoms. The mean bond length averages each kind of bond's median. The formation energy is from the elements' crystals and molecules, whose runs had their own cutoff and k-meshes, with no correction. The electrons' responses are plain r²SCAN's. The spectrum is of independent electrons on a finer mesh, with the empty bands raised by HSE06's shift. Tauc's line is fitted where α is 100,000 to 400,000 per cm. The index is at 1550 nm, from that spectrum alone. The index leaves out the defects' absorption, below the Tauc gap or under 0.25 eV in r²SCAN. A nearly gapless cell's index can be a fifth from the others'.", "check_against_measurements": {"summary": "Against measurements on chalcogenide films and glasses, this method's mean error, and its root-mean-square error in a change, were: density 3% low and 4% (32 cases, and 1 with no value); Young's modulus 14% low and 20% (32 cases); index 7% high and 11% (18 cases); dielectric constant κ 4% high and 24% (8 cases, and 2 with no value); Tauc gap 22% low and 29% (27 cases). Over amorphous materials of all sorts, they were 1% high and 2% for 50 bond lengths, and 1% high and 13% for 53 coordination numbers. Between like materials the Tauc gap did no better than predicting no change. There were too few cases to judge dielectric constant κ. No formation energy or thermal conductivity was compared.", "properties": {"density": {"bar": "met", "least_change_taken_as_resolved": "10%"}, "Young's modulus": {"bar": "missed, with an error in a change of 20%, against a bar of 13% and 44% for predicting no change", "least_change_taken_as_resolved": "22%"}, "refractive index": {"bar": "missed, with an error in a change of 11%, against a bar of 3.5% and 22% for predicting no change", "least_change_taken_as_resolved": "13%"}, "mean bond length": {"bar": "missed, with an error in a change of 2.7% among films, against a bar of 2% and 22% for predicting no change", "least_change_taken_as_resolved": "4%"}, "mean coordination number": {"bar": "missed, with an error in a change of 13% (15% among films), against a bar of 10% and 69% for predicting no change", "least_change_taken_as_resolved": "17%"}}, "failed": {"Tauc gap, between like materials": "an error in a change of 29%, against a bar of 9% and 24% for predicting no change"}}, "atoms_in_the_cell": {"As": 40, "Se": 49, "Te": 13}, "density_g_per_cm3": 4.681, "youngs_modulus_gpa": 14.336, "mean_coordination": 2.451, "mean_bond_length_angstrom": 2.482, "formation_energy_ev_per_atom": -0.002, "bulk_modulus_gpa": 12.768, "shear_modulus_gpa": 5.46, "failures": [], "structure_from_the_learned_potential": {"cubic_cell_side_angstrom": 14.448, "positions_angstrom": {"As": [[11.963, 0.722, 7.673], [13.456, 0.159, 14.192], [13.736, 7.534, 10.04], [0.792, 5.518, 5.973], [13.813, 0.64, 10.584], [11.146, 8.812, 8.125], [2.274, 4.571, 9.212], [3.013, 11.786, 3.485], [14.208, 10.082, 3.622], [8.234, 0.685, 2.917], [13.497, 5.168, 1.055], [10.129, 1.94, 6.537], [13.403, 4.357, 3.432], [5.825, 9.168, 3.556], [10.521, 6.472, 11.334], [9.206, 3.626, 9.837], [3.853, 1.76, 11.301], [10.889, 13.57, 1.201], [3.228, 5.387, 0.366], [6.508, 4.781, 1.723], [6.229, 12.733, 4.513], [1.902, 3.319, 6.206], [3.026, 11.918, 8.426], [8.113, 7.204, 9.262], [6.136, 13.507, 11.844], [0.977, 13.574, 7.474], [7.972, 10.726, 7.19], [2.278, 10.013, 14.215], [1.166, 9.324, 6.56], [6.58, 8.706, 6.754], [1.654, 0.254, 4.175], [5.463, 3.327, 13.435], [8.706, 0.518, 8.044], [5.353, 3.802, 5.065], [10.143, 5.985, 2.429], [1.109, 12.052, 11.462], [12.606, 2.049, 2.948], [5.552, 8.327, 14.049], [5.012, 11.295, 12.006], [1.196, 5.655, 12.203]], "Se": [[1.27, 0.906, 9.1], [4.607, 10.616, 1.995], [13.425, 12.703, 10.309], [11.037, 4.116, 11.304], [0.923, 11.691, 2.244], [10.419, 13.307, 7.643], [10.138, 4.045, 7.612], [13.07, 9.752, 9.289], [0.162, 4.341, 10.472], [12.044, 7.071, 1.349], [1.783, 6.543, 7.92], [6.764, 10.303, 13.318], [1.986, 10.399, 9.928], [6.034, 2.814, 11.112], [8.525, 7.252, 6.861], [7.467, 4.026, 3.8], [14.177, 11.146, 5.809], [10.15, 13.719, 3.455], [2.889, 14.336, 6.234], [3.265, 5.913, 10.923], [11.304, 5.103, 4.354], [12.575, 7.255, 12.212], [3.534, 8.513, 12.732], [0.238, 10.325, 12.891], [9.461, 7.982, 3.643], [4.451, 14.123, 10.256], [9.532, 9.144, 9.895], [5.963, 8.308, 9.084], [12.125, 6.594, 8.515], [8.186, 11.376, 4.902], [6.079, 2.873, 7.167], [7.439, 2.923, 0.225], [9.638, 1.307, 10.155], [4.281, 1.189, 13.604], [1.854, 3.811, 13.603], [3.523, 14.03, 2.726], [12.128, 2.018, 13.416], [1.577, 8.605, 4.29], [4.975, 6.013, 5.933], [0.766, 0.668, 12.591], [14.079, 3.641, 6.924], [7.089, 0.485, 5.042], [4.269, 3.758, 1.872], [3.399, 12.107, 13.632], [6.256, 12.174, 8.054], [1.859, 2.656, 3.908], [0.038, 1.373, 1.59], [8.936, 13.627, 14.198], [3.384, 10.316, 6.72]], "Te": [[4.639, 6.903, 3.123], [6.704, 6.459, 12.487], [6.775, 13.117, 1.938], [10.85, 10.424, 13.027], [1.21, 6.632, 1.586], [11.436, 10.944, 1.24], [9.199, 6.869, 13.636], [7.833, 12.432, 10.142], [7.956, 9.157, 1.939], [5.609, 5.091, 8.433], [10.778, 2.615, 1.041], [10.612, 13.06, 12.275], [13.388, 0.094, 5.601]]}}, "structure_relaxed_by_dft": {"cubic_cell_side_angstrom": 14.461, "positions_angstrom": {"As": [[12.005, 0.561, 8.068], [13.126, 0.972, 13.804], [13.612, 7.141, 10.044], [0.716, 5.419, 6.0], [14.018, 0.461, 10.636], [11.168, 8.659, 8.19], [2.49, 4.469, 9.188], [2.951, 11.715, 3.463], [14.206, 9.894, 3.748], [8.313, 0.82, 2.591], [13.588, 5.753, 0.97], [10.415, 1.396, 6.34], [13.665, 4.669, 3.235], [5.916, 9.311, 3.705], [10.276, 5.979, 11.135], [8.813, 3.507, 9.177], [3.847, 1.732, 11.447], [11.107, 13.591, 0.957], [3.236, 5.577, 0.416], [6.477, 4.932, 1.839], [6.26, 12.985, 4.41], [1.751, 3.178, 6.214], [3.485, 11.83, 8.318], [7.939, 7.278, 9.437], [6.259, 13.556, 12.106], [1.128, 13.586, 7.581], [7.782, 10.807, 7.263], [2.369, 9.943, 14.218], [1.367, 9.326, 6.735], [6.476, 8.691, 6.799], [1.622, 0.191, 4.199], [5.331, 3.402, 13.629], [8.752, 14.408, 7.527], [5.346, 3.836, 5.01], [10.316, 6.427, 2.606], [1.412, 11.956, 11.409], [12.56, 2.454, 2.803], [5.607, 8.239, 14.105], [5.166, 11.329, 12.265], [1.094, 5.573, 12.201]], "Se": [[1.413, 0.948, 9.145], [4.697, 10.694, 2.061], [13.766, 12.55, 10.246], [10.519, 3.558, 10.883], [0.891, 11.395, 2.21], [10.657, 12.993, 8.119], [9.89, 3.591, 6.985], [13.074, 9.462, 9.431], [0.183, 4.109, 10.611], [12.133, 7.615, 1.494], [1.7, 6.431, 7.976], [6.878, 10.263, 13.608], [2.484, 10.34, 9.895], [6.004, 2.857, 11.367], [8.425, 7.233, 7.034], [7.512, 4.305, 3.91], [14.383, 11.07, 5.875], [10.417, 14.078, 3.188], [2.959, 14.37, 6.19], [3.26, 5.747, 11.033], [11.665, 5.391, 4.345], [12.289, 6.794, 12.108], [3.685, 8.561, 12.674], [0.44, 10.2, 12.735], [9.599, 8.335, 3.927], [4.514, 14.071, 10.504], [9.586, 9.039, 10.015], [5.83, 8.456, 9.151], [11.978, 6.351, 8.45], [8.254, 11.776, 5.115], [5.872, 2.846, 7.168], [7.286, 2.982, 0.437], [8.531, 1.155, 9.623], [4.177, 1.229, 13.782], [1.731, 3.967, 13.931], [3.348, 13.972, 2.643], [12.713, 3.318, 13.426], [1.509, 8.381, 4.49], [4.751, 6.006, 5.9], [0.795, 0.522, 12.741], [13.933, 3.531, 6.835], [7.101, 0.805, 4.688], [4.15, 4.006, 2.063], [3.48, 12.128, 13.814], [6.094, 12.31, 8.221], [1.733, 2.58, 3.861], [14.164, 1.161, 1.532], [9.081, 13.903, 14.013], [3.64, 10.252, 6.55]], "Te": [[4.684, 7.082, 3.262], [6.602, 6.422, 12.418], [6.914, 13.132, 1.867], [10.797, 10.222, 13.036], [1.324, 7.186, 1.411], [11.308, 10.953, 1.208], [9.142, 6.481, 13.503], [7.889, 12.359, 10.372], [8.053, 9.268, 2.114], [5.288, 4.973, 8.474], [10.948, 3.115, 0.818], [10.407, 12.828, 12.083], [13.527, 14.454, 6.054]]}}, "run_times": ["melt and quench on a learned NEP in LAMMPS, and an anneal on PET-MAD-S 1.6, 6 runs (98 to 102 atoms): 1,443 to 1,815 s each on 4 vCPUs (AMD EPYC).", "r²SCAN+rVV10 relaxation in VASP, 6 runs (98 to 102 atoms): 626 to 2,732 s each on 16 vCPUs (AMD EPYC, Intel Xeon).", "r²SCAN response to a field in VASP, 4 runs (98 to 102 atoms): 1,157 to 2,271 s each on 16 vCPUs (AMD EPYC, Intel Xeon).", "r²SCAN+rVV10 force constants in VASP, 4 runs (98 to 102 atoms): 643 to 824 s each on 16 vCPUs (AMD EPYC).", "r²SCAN+rVV10 elastic constants in VASP, 6 runs (98 to 102 atoms): 636 to 1,210 s each on 16 vCPUs (AMD EPYC, Intel Xeon).", "HSE06 levels in VASP, 4 runs (98 to 102 atoms): 151 to 249 s each on 16 vCPUs (AMD EPYC).", "r²SCAN optical spectrum in VASP, 4 runs (98 to 102 atoms): 483 to 1,073 s each on 16 vCPUs (AMD EPYC, Intel Xeon)."]}